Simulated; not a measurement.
{"formula": "KCoF3", "space_group": "Pm-3m", "property": "the elastic constants, and the bulk, shear and Young's moduli", "method": {"name": "small strains, starting from the crystal as relaxed in LAK", "program": "VASP 6.6.1", "run_in": "LAK", "as_run": ["VASP strained the relaxed crystal, in LAK."], "in_general": "The cell is strained slightly along each independent direction, its atoms are relaxed, and the elastic constants are read from the stresses, in the ground state's own method and magnetic order. The moduli are Hill's means for a dense polycrystal at 0 K. They say how a perfect crystal gives at first, and nothing of when it yields or breaks. Our DFT code, VASP or ABINIT gives the forces and stresses, and our own scripts fit the constants to them. Outside our DFT code they also relax the atoms, and they correct VASP's stress for its cutoff."}, "notes": ["VASP strained the relaxed crystal, in LAK."], "structure": {"cell": {"a": 4.071}, "sites": [["K", "1a", 0, 0, 0], ["Co", "1b", 0.5, 0.5, 0.5], ["F", "3c", 0, 0.5, 0.5]], "relaxed_in": "LAK", "starting_structure": "a measured one from the Crystallography Open Database"}, "values": {"bulk_modulus_in_GPa": null, "shear_modulus_in_GPa": null, "Young's_modulus_in_GPa": null}, "notes_on_the_results": {"notes": ["Stiffness: no result. This state's structure is not its own minimum, so it has no elastic constants."]}}